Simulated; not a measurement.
{"formula": "Sr2Fe2Ge2N", "space_group": "C2/m", "property": "orbital make-up of the electronic states", "method": {"name": "r²SCAN, with Löwdin's projections of the states", "program": "our DFT code", "known_error": "In our tests on 61 crystals, our DFT code and VASP agreed within 0.05 eV on a centre and 1 point on a share nine times in ten, but another choice of orbitals often changes a share by 10 to 60% of itself, and typically moves a centre by 0.1 eV, or by 0.3 for an early metal's d and 0.7 for a metal's p."}, "notes": ["Our DFT code projects the states on free atoms' orbitals, made orthogonal by Löwdin's method, and our own script averages over energy, so counts and shares are approximate.", "A shell's centre is the mean energy of the middle 80% of its filled states, over all its element's atoms, and its marks are the means around their 10% and 90% points. Its count includes its share of the bonds, so a formally empty shell has one too.", "What a shell has below the lowest energy that is counted, as in the 2s bands of N, O and F, is left out, so its count can be short.", "Energies are from the Fermi level, and states are counted down to −12 eV, or −17 for Ge 4s. A shell may have gaps between its marks, so its centre is a mean and needn't be a level. Weight in a distant band can pull a mark far out, and the centre too.", "Densities of states are of both spins, and are converged to about 5%, except beside narrow peaks and in dips. Those at the Fermi level are averaged over about 0.1 eV, so beside a steep edge they take in its tail.", "The rest of the states lies in shells that aren't named, such as most elements' outer s, or in no orbital, as between the atoms. Most metals' empty p shells aren't projected on, so their neighbours' counts and shares take in part of that weight.", "The empty d shell of Sr is projected on for the shares, and not for the counts.", "The d shell of Sr is wide enough to take in part of the neighbours' states, so its weight at the Fermi level can be too high.", "The remaining notes are on the crystal's structure and ground state.", "r²SCAN can give a metal moments that are too large, or that the real one lacks, and can choose the wrong order."], "values": {"filled_shells": {"Fe 3d": {"electrons_per_atom": 6.6, "centre_eV": -2.98, "lower_mark_eV": -4.9, "upper_mark_eV": -0.8}, "Ge 4s": {"electrons_per_atom": 1.6, "centre_eV": -8.49, "lower_mark_eV": -9.4, "upper_mark_eV": -5.0}, "Ge 4p": {"electrons_per_atom": 3.6, "centre_eV": -2.22, "lower_mark_eV": -4.1, "upper_mark_eV": -0.5}, "N 2p": {"electrons_per_atom": 4.4, "centre_eV": -3.91, "lower_mark_eV": -5.5, "upper_mark_eV": -1.7}}, "states_at_the_fermi_level_per_eV_per_atom": 0.26, "mean_states_per_eV_per_atom_in_ranges_from_the_fermi_level": {"−1.5 to 0 eV": 0.59, "−0.3 to 0 eV": 0.52, "0 to 0.3 eV": 0.22, "0 to 1.5 eV": 0.51}, "shares_at_the_fermi_level_percent": {"Fe 3d": 43, "Ge 4p": 30, "Sr 4d": 14, "N 2p": 5, "Ge 4s": 1, "the rest": 6}, "states_at_the_fermi_level_per_eV_per_atom_of_its_element": {"Sr 4d": 0.13, "Fe 3d": 0.4, "Ge 4s": 0.013, "Ge 4p": 0.28, "N 2p": 0.099}}, "structure": {"cell": {"a": 11.387, "b": 4.14, "c": 7.294, "beta": 127.18}, "sites": [["Sr", "4i", 0.4434, 0, 0.7068], ["Fe", "4i", 0.1846, 0, 0.0787], ["Ge", "4i", 0.177, 0, 0.7368], ["N", "2a", 0, 0, 0]], "relaxed_in": "r²SCAN", "starting_structure": "a calculated one, made by putting other elements into a structure from the Materials Project or the Crystallography Open Database and relaxing it with the learned potential PET-OMat"}, "ground_state": {"method": "r²SCAN", "program": "our DFT code", "energy_above_hull_meV_per_atom": 0, "magnetic_order": "antiferromagnetic"}, "notes_on_the_results": {"notes": ["Within 1.5 eV of the Fermi level the density of states, per eV and atom and averaged over about 0.1 eV, is highest (0.89) at −1.30 eV. Within 1.5 eV of the Fermi level it is lowest (0.20) at +0.10 eV."]}, "run_times": {"this_property": ["Our DFT code, r²SCAN single point with density of states, 2 runs (14 atoms, 243 k-points, 1,734-point k-mesh for the density of states, spin-polarised): 98 s to 1.8 min each on 16 vCPUs (AMD EPYC).", "Of these, the runs added for the analysis of the shells (methods run: r²SCAN) used 29 vCPU-minutes.", "Of these, the runs added for the analysis of the Fermi level (methods run: r²SCAN) used 26 vCPU-minutes.", "A calculation may also rest on runs that weren't added for it."]}}